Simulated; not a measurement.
{"formula": "Na4SrBr6", "space_group": "Cmcm", "property": "spin–orbit splittings at the band edges", "method": {"name": "r²SCAN with spin–orbit coupling", "program": "dft", "known_error": "In our tests on 11 semiconductors with no atom heavier than tellurium, r²SCAN's split-off energies were typically 5% under the measured ones (in Carrier and Wei, arXiv:cond-mat/0403409), while its gaps are usually too narrow, and its spin splittings have had only one test against measurement (Sakano et al., arXiv:1205.3005)."}, "notes": ["The bands, and so the gap, were made self-consistent with spin–orbit coupling, with no atom moved.", "The crystal has an inversion, which with time reversal keeps every level twofold, so no band's spins are split.", "The remaining notes are on the crystal's structure and ground state.", "The gap of a halide in r²SCAN+rVV10 is typically 25 to 35% too narrow, by our tests."], "values": {"r²SCAN_gap_without_the_coupling_eV": 4.98, "r²SCAN_gap_with_the_coupling_eV": 4.87, "valence_top_at": "Γ", "conduction_bottom_at": "Γ", "valence_spin_splitting_meV": 0, "valence_spin_splitting_coefficient_α_eV_Å": 0, "conduction_spin_splitting_meV": 0, "conduction_spin_splitting_coefficient_α_eV_Å": 0}, "structure": {"cell": {"a": 4.187, "b": 13.692, "c": 21.001}, "sites": [["Na", "8f", 0, 0.0926, 0.1254], ["Na", "8f", 0, 0.3596, 0.0388], ["Sr", "4c", 0, 0.8404, 0.25], ["Br", "4a", 0, 0, 0], ["Br", "4c", 0, 0.1799, 0.25], ["Br", "8f", 0, 0.2699, 0.5889], ["Br", "8f", 0, 0.4485, 0.1637]], "relaxed_in": "r²SCAN+rVV10", "starting_structure": "a calculated one from the Alexandria database"}, "ground_state": {"method": "r²SCAN+rVV10", "program": "dft", "energy_above_hull_meV_per_atom": 10, "magnetic_order": "none"}, "notes_on_the_results": {"notes": ["Without the coupling, neither edge is a threefold level that lies clear of the other bands, so no split-off energy is given."]}, "run_times": {"this_property": ["r²SCAN single point (22 atoms, 24 k-points): 16 s on 4 vCPUs (Intel Xeon).", "r²SCAN single point (22 atoms, 96 k-points): 18 s on 16 vCPUs (Intel Xeon).", "r²SCAN single point with band energies (22 atoms, 24 k-points, bands at 43 k-points): 31 s on 16 vCPUs (Intel Xeon).", "r²SCAN single point with band energies (22 atoms, 24 k-points, bands at 4 k-points): 18 s on 4 vCPUs (Intel Xeon).", "r²SCAN+SOC single point with band energies (22 atoms, 24 k-points, with a search for the band edges over many further k-points): 19 s on 16 vCPUs (Intel Xeon).", "Together these used 20 vCPU-minutes."]}}